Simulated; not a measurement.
{"series": "Core levels after a step on Ge(100)-(2×1), with one OH and one H on each dimer, and every OH on the same side of the row: TiL₄ binds at O–H and loses L as HL", "what_changes": "the ligand L", "about": "These values are gathered from the members' own records, and the series may have further members that aren't given here. A pair of members is compared in the methods that have both. The methods disagree on it if two put it in opposite orders, each by more than any stated margin, and it's otherwise too close to tell if one is within that margin. Signs are counted likewise. A percentage is null where the mean size is within the margin. Agreement between methods doesn't show that they're right.", "quantities": [{"quantity": "Ti 2p3/2 binding energy from the clean face's vacuum level, in eV", "methods_and_checks": ["Plane-wave PAW DFT in VASP 6.6.1, as the difference of total energies with and without a core hole, corrected on a surface for the hole's periodic images. Each functional takes the same structure, which r²SCAN+rVV10 in our DFT code relaxed, mostly from a learned potential's proposal. Each element's binding energies are tied to one measured line, so the functionals' agreement on their size shows little, and it's their changes between members that test them. The runs have a frozen core, and on our test molecules r²SCAN's 2p shifts of Al, Si, P and S were on average 6 to 7% larger than all-electron PySCF's, by up to 0.6 eV, and some metals' were off by as large a share or more. A small shift whose initial- and final-state parts nearly cancel can be off by a larger one. A member with unlike atoms of an element gives the sort that its note names. Unless the quantity names an element, that atom can be of another element from one member to the next, as the one that binds comes first. Outside metals each face has its own zero, its vacuum level, so a change of binding energy between faces includes that of their potentials, and spectra wouldn't show it as it stands. Members can differ in their site and coverage, and their own records have the known errors."], "members": [{"member": "Cl", "note": "2p3/2 of Ti in Cl3Ti, bonded to 3 Cl, and to O of the surface; its own record has a doubt; its sort is unchecked against measurements. Its energy was slow to settle, probably as electrons drifted into a level that the hole pulls down, so every functional's value may include some or all of that transfer. Its values, but for PBEsol's, are from a second start, which stops sooner, with less transfer of electrons, and where a transfer is real the first may be the better.", "HSE06": 461.9, "PBEsol": 461.44}, {"member": "NMe₂", "note": "2p3/2 of Ti in C6H18N3Ti, bonded to 3 N, and to O of the surface; its own record has a doubt; its sort is unchecked against measurements. Its energy was slow to settle, probably as electrons drifted into a level that the hole pulls down, so every functional's value may include some or all of that transfer.", "HSE06": 460.39, "PBEsol": 460.06}, {"member": "OiPr", "note": "2p3/2 of Ti in C9H21O3Ti, bonded to 3 O, and to O of the surface; its own record has a doubt; its sort is unchecked against measurements. Its energy was slow to settle, probably as electrons drifted into a level that the hole pulls down, so every functional's value may include some or all of that transfer.", "HSE06": 461.67, "PBEsol": 461.18}]}, {"quantity": "C 1s binding energy from the clean face's vacuum level, in eV", "methods_and_checks": ["Plane-wave PAW DFT in VASP 6.6.1, as the difference of total energies with and without a core hole, corrected on a surface for the hole's periodic images. Each functional takes the same structure, which r²SCAN+rVV10 in our DFT code relaxed, mostly from a learned potential's proposal. Each element's binding energies are tied to one measured line, so the functionals' agreement on their size shows little, and it's their changes between members that test them. The runs have a frozen core, and on our test molecules r²SCAN's 2p shifts of Al, Si, P and S were on average 6 to 7% larger than all-electron PySCF's, by up to 0.6 eV, and some metals' were off by as large a share or more. A small shift whose initial- and final-state parts nearly cancel can be off by a larger one. A member with unlike atoms of an element gives the sort that its note names. Unless the quantity names an element, that atom can be of another element from one member to the next, as the one that binds comes first. Outside metals each face has its own zero, its vacuum level, so a change of binding energy between faces includes that of their potentials, and spectra wouldn't show it as it stands. Members can differ in their site and coverage, and their own records have the known errors."], "members": [{"member": "NMe₂", "note": "1s of C in C6H18N3Ti, bonded to 3 H and N; its sort is unchecked against measurements", "r²SCAN": 289.87, "HSE06": 289.91, "PBEsol": 289.8}, {"member": "OiPr", "note": "1s of C in C9H21O3Ti, bonded to H, O and 2 C; its sort is unchecked against measurements", "r²SCAN": 291.27, "HSE06": 291.33, "PBEsol": 291.27}], "agreement": {"margin": 0.1, "all methods": {"on_each_member's_sign": {"agree": 2, "disagree": 0}, "on_each_pair's_order": {"agree": 1, "disagree": 0}}, "HSE06 against r²SCAN": {"on_each_member's_sign": {"agree": 2, "disagree": 0}, "on_each_pair's_order": {"agree": 1, "disagree": 0}, "mean_difference": 0.05, "mean_absolute_difference_as_percent_of_the_mean_size": 0.0, "mean_absolute_difference_in_changes_between_members_as_percent_of_their_mean_size": 1.4}, "PBEsol against r²SCAN": {"on_each_member's_sign": {"agree": 2, "disagree": 0}, "on_each_pair's_order": {"agree": 1, "disagree": 0}, "mean_difference": -0.035, "mean_absolute_difference_as_percent_of_the_mean_size": 0.0, "mean_absolute_difference_in_changes_between_members_as_percent_of_their_mean_size": 5.0}}}]}